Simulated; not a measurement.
{"formula": "LiZrRuSb", "space_group": "F-43m", "property": "spin–orbit splittings at the band edges", "method": {"name": "r²SCAN with spin–orbit coupling", "program": "dft", "known_error": "In our tests on 11 semiconductors with no atom heavier than tellurium, r²SCAN's split-off energies were typically 5% under the measured ones (in Carrier and Wei, arXiv:cond-mat/0403409), while its gaps are usually too narrow, and its spin splittings have had only one test against measurement (Sakano et al., arXiv:1205.3005)."}, "notes": ["The bands, and so the gap, were made self-consistent with spin–orbit coupling, with no atom moved.", "The remaining notes are on the crystal's structure and ground state.", "The gap in r²SCAN is typically 20 to 30% too narrow, by our tests."], "structure": {"cell": {"a": 6.421}, "sites": [["Li", "4a", 0, 0, 0], ["Zr", "4c", 0.25, 0.25, 0.25], ["Ru", "4b", 0.5, 0.5, 0.5], ["Sb", "4d", 0.75, 0.75, 0.75]], "relaxed_in": "r²SCAN", "starting_structure": "a calculated one from the Open Quantum Materials Database"}, "values": {"r²SCAN_gap_without_the_coupling_eV": 1.48, "r²SCAN_gap_with_the_coupling_eV": 1.46, "valence_top_at": "L", "conduction_bottom_at": "X", "valence_spin_splitting_meV": 0, "valence_spin_splitting_coefficient_α_eV_Å": "under 0.05", "conduction_spin_splitting_meV": 0, "conduction_spin_splitting_coefficient_α_eV_Å": 0.05}, "ground_state": {"method": "r²SCAN", "program": "dft", "energy_above_hull_meV_per_atom": 28, "magnetic_order": "none"}, "notes_on_the_results": {"notes": ["Without the coupling, neither edge is a threefold level that lies clear of the other bands, so no split-off energy is given.", "Spins at the valence edge: the band's two branches lie within 1 meV of each other. Near L they have no splitting that is linear in k, or one with a coefficient under 0.05 eV Å. The fit gives about 0.039, which is too small to be resolved here.", "Spins at the conduction edge: the band's two branches lie within 1 meV of each other. Near X they part by 2αk, with a linear coefficient α of 0.05 eV Å across [1 0 0] and next to nothing along it. The spins turn the opposite way to k as k goes round the point, in Dresselhaus's pattern. Their component along any one axis makes up at most 50% of their squared length, with each direction of k weighted by its splitting squared. The points that are equivalent to it, or nearly, have other axes, and over them all the share is 33%. Rashba's pattern makes up 0% of the spins' squared length, with the same weights."]}, "run_times": {"this_property": ["r²SCAN+SOC single point with band energies (4 atoms, 5×5×5 k-mesh, with a search for the band edges over many further k-points): 10 s on 4 vCPUs (Intel Xeon)."]}}